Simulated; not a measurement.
{"formula": "BaLaAu2Sn2", "space_group": "P-3m1", "property": "electric field gradients and quadrupole couplings", "method": {"name": "r²SCAN", "program": "dft", "known_error": "These runs use the DFT code's usual PAW data, as the ground state did."}, "notes": ["The gradients are for atoms at rest. Vzz is the tensor's principal value of largest size. A coupling is the size of eQVzz/h, for the isotope's tabulated quadrupole moment Q (Stone, IAEA, INDC(NDS)-0833, 2021).", "Spin–orbit coupling is left out, which can move the gradients at and beside Au and Sn. In our tests it moved some heavy elements' by next to nothing, and Bi's in Bi₂Se₃ by over half.", "The gradients are those of the magnetic state, whose order, uneven filling of the orbitals or slight distortion can give a site a gradient or an asymmetry that the structure's symmetry forbids. Where it makes a site's atoms differ, the largest is given. An NQR line leaves out the hyperfine field of that order, which would split it."], "caution": "Some of these results are doubtful; see the notes after them.", "structure": {"cell": {"a": 4.801, "c": 8.738}, "sites": [["Ba", "1a", 0, 0, 0], ["La", "1b", 0, 0, 0.5], ["Au", "2d", "1/3", "2/3", 0.2902], ["Sn", "2d", "1/3", "2/3", 0.7242]], "relaxed_in": "r²SCAN", "starting_structure": "a calculated one from the Alexandria database"}, "values": {"sites": {"Ba": {"Vzz_1e21_V_per_m2": -3.65, "asymmetry": 0.0, "isotope": "137Ba", "quadrupole_coupling_size_MHz": 20.8, "highest_NQR_line_MHz": 10.4}, "La": {"Vzz_1e21_V_per_m2": 5.33, "asymmetry": 0.0, "isotope": "139La", "quadrupole_coupling_size_MHz": 26.5, "highest_NQR_line_MHz": 5.69}, "Au": {"Vzz_1e21_V_per_m2": 33.0, "asymmetry": 0.0, "Vzz_axis": "along c", "isotope": "197Au", "quadrupole_coupling_size_MHz": 436, "highest_NQR_line_MHz": 218}, "Sn": {"Vzz_1e21_V_per_m2": null}}}, "ground_state": {"method": "r²SCAN", "program": "dft", "energy_above_hull_meV_per_atom": 15, "magnetic_order": "ferromagnetic", "kind_of_order_is_decided_in_this_method": false}, "notes_on_the_results": {"notes": ["In 10²¹ V/m², Vzz comes out as +1.13 (asymmetry 0.00) at Sn. That isn't given as a value, since it changes much with the k-points.", "By Löwdin's projections in the DFT code, Au's d orbitals hold 9.64 electrons, and dxy + dx²−y² − (dxz + dyz)/2 − dz² is −0.07, with z along the axis of Vzz. These counts move charge from anions to cations, so they compare only between sites with like neighbours, and to about 0.03 electron. A positive imbalance makes Vzz more positive, but uneven p orbitals, which aren't counted, often outweigh it.", "The gradient at Au is less sure than the known error says. Those of linear gold(I) were 11 to 38% too small, and those of square-planar gold(III) up to 1.9 mm/s off, most of all where the measured one is near zero.", "At Ba and La, a coarser mesh of k-points may change the gradient by up to a quarter, or by 0.04 × 10²¹ V/m² where it is small.", "The remaining notes are on the crystal's structure and ground state.", "The magnetic order is undecided, since a rougher run with opposed spins, which are slight within the atomic spheres, ended near or below parallel spins and wasn't followed up. DFT often gives a metal weak moments that the real one lacks, so this one's may not be real."]}, "run_times": {"this_property": ["r²SCAN single point with electric field gradients (6 atoms, 2,890 k-points, spin-polarised): 1.7 min on 16 vCPUs (Intel Xeon).", "r²SCAN single point with electric field gradients on a coarser k-mesh as a check (6 atoms, 1,352 k-points, spin-polarised): 2.0 min on 4 vCPUs (Intel Xeon).", "r²SCAN single point (6 atoms, 576 k-points, spin-polarised): 63 s on 4 vCPUs (AMD EPYC).", "Together these used 40 vCPU-minutes."]}}